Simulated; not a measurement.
{"formula": "K3RuH7", "space_group": "Fmm2", "property": "effective masses", "method": {"name": "r²SCAN without spin–orbit coupling or phonons, as the bare bands' conductivity masses, averaged over each edge's carriers at 300 K", "program": "The DFT code and BoltzTraP2 26.3.1"}, "notes": ["A carrier's mass is the harmonic mean over directions.", "The distance to the next band is the least at one k-point, among the states within 0.1 eV of the edge.", "Coordinates of k are in the reciprocal axes of the conventional cell.", "The remaining notes are on the crystal's structure and ground state.", "The gap in r²SCAN is typically 20 to 30% too narrow, by our tests."], "caution": "Some of these results are doubtful; see the notes after them.", "values": {"electron_mass_mₑ": 0.77, "electron_masses_by_direction_mₑ": {"along b": 0.54, "along c": 0.91, "along a": 1.1}, "electron_density_of_states_mass_mₑ": 0.96, "effective_density_of_conduction_states_at_300_K_per_cm3": 2.4e+19, "conduction_bottom_at": "zone-boundary point k = (0, 1, 0)", "distance_to_the_next_conduction_band_eV": 0.3, "hole_mass_mₑ": 26, "hole_masses_by_direction_mₑ": {"along b": 14, "along c": 44, "along a": 45}, "hole_density_of_states_mass_mₑ": 31, "effective_density_of_valence_states_at_300_K_per_cm3": 4.3e+21, "valence_top_at": "zone-boundary point k = (0, 0, 1)", "distance_to_the_next_valence_band_eV": 0.0}, "structure": {"cell": {"a": 8.333, "b": 8.812, "c": 8.164}, "sites": [["K", "4a", 0, 0, 0], ["K", "8b", 0.25, 0.25, 0.2373], ["Ru", "4a", 0, 0, 0.4822], ["H", "4a", 0, 0, 0.6872], ["H", "8c", 0, 0.1955, 0.4827], ["H", "8d", 0.1111, 0, 0.3171], ["H", "8d", 0.1918, 0, 0.5375]], "relaxed_in": "r²SCAN", "starting_structure": "a calculated one from the Alexandria database"}, "ground_state": {"method": "r²SCAN", "program": "dft", "energy_above_hull_meV_per_atom": 7, "magnetic_order": "none"}, "notes_on_the_results": {"notes": ["The remaining notes are on the crystal's structure and ground state.", "The crystal lies 7 meV per atom above another structure of this formula, one built by analogy with a form of Na₃RuH₇, in space group P4_2/mnm."], "on_the_method": {"known_error": "We have no test on bands as narrow as its holes', whose masses depend strongly on the functional, and whose real carriers often hop as small polarons."}}, "run_times": {"this_property": ["r²SCAN single point with band energies, 2 runs (11 atoms, 4×4×4 k-mesh): 4 s (bands at 4 k-points) and 6 s (bands at 64 k-points) on 4 vCPUs (AMD EPYC).", "r²SCAN single point with band energies, 4 runs (11 atoms, 4×4×4 k-mesh): from 7 s (bands at 254 k-points) to 14 s (bands at 320 k-points) on 16 vCPUs (AMD EPYC), summing to 39 s.", "BoltzTraP2, band interpolation and Boltzmann transport (11 atoms, 4 bands, 559 irreducible k-points): 27 s on 4 vCPUs (Intel Xeon).", "Together these used 13 vCPU-minutes."]}}